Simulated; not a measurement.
{"series": "Loss of X from ZnHX as a radical, in the gas", "what_changes": "the ligand X", "about": "These values are gathered from the members' own records, and the series may have further members that aren't given here. A pair of members is compared in the methods that have both. The methods disagree on it if two put it in opposite orders, each by more than any stated margin, and it's otherwise too close to tell if one is within that margin. Signs are counted likewise. A percentage is null where the mean size is within the margin. Agreement between methods doesn't show that they're right.", "quantities": [{"quantity": "the reaction's enthalpy at 298 K, in kJ/mol", "methods_and_checks": ["Single points, in Gaussian bases, on PBE0-D3(BJ) structures, with shared vibrational and spin–orbit terms. CCSD(T) is in a triple-zeta basis, with MP2's correction to quadruple zeta. A member may never have been made. The check that follows covers only the members that are marked as within it. On 36 measured main-group bond enthalpies (nearly all to H, halogens or alkyls, and none of them to Ga or In), ωB97M-V is off by a mean of 10 kJ/mol (3.1%), and passes the marks that were set beforehand."], "members": [{"member": "ZnH2 (X = H)", "note": "It's within the check.", "ωB97M-V": 333.4, "PBE0-D3(BJ)": 315.1, "r²SCAN-D4": 322.6, "ωB97M(2)": 332.9, "CCSD(T)": 339.8}, {"member": "ZnHMe (X = Me)", "note": "Bonds like this one missed the check: ωB97M-V puts the first bonds of ZnEt2, CdMe2 and HgMe2 15 to 26% over their measured values, and CCSD(T) is high too.", "ωB97M-V": 311.9, "PBE0-D3(BJ)": 298.5, "r²SCAN-D4": 288.8, "ωB97M(2)": 315.7, "CCSD(T)": 322.1}, {"member": "ZnHEt (X = Et)", "note": "Bonds like this one missed the check: ωB97M-V puts the first bonds of ZnEt2, CdMe2 and HgMe2 15 to 26% over their measured values, and CCSD(T) is high too.", "ωB97M-V": 281.9, "PBE0-D3(BJ)": 267.5, "r²SCAN-D4": 257.8, "ωB97M(2)": 288.4, "CCSD(T)": 298.5}, {"member": "ZnH(nPr) (X = nPr, propyl)", "note": "Bonds like this one missed the check: ωB97M-V puts the first bonds of ZnEt2, CdMe2 and HgMe2 15 to 26% over their measured values, and CCSD(T) is high too.", "ωB97M-V": 285.9, "PBE0-D3(BJ)": 271.5, "r²SCAN-D4": 262.5, "ωB97M(2)": 293.0, "CCSD(T)": 304.1}, {"member": "ZnH(iPr) (X = iPr, isopropyl)", "note": "Bonds like this one missed the check: ωB97M-V puts the first bonds of ZnEt2, CdMe2 and HgMe2 15 to 26% over their measured values, and CCSD(T) is high too.", "ωB97M-V": 260.1, "PBE0-D3(BJ)": 244.3, "r²SCAN-D4": 235.3, "ωB97M(2)": 269.0, "CCSD(T)": 281.1}, {"member": "ZnH(iBu) (X = iBu, isobutyl)", "note": "Bonds like this one missed the check: ωB97M-V puts the first bonds of ZnEt2, CdMe2 and HgMe2 15 to 26% over their measured values, and CCSD(T) is high too.", "ωB97M-V": 291.8, "PBE0-D3(BJ)": 277.0, "r²SCAN-D4": 268.6, "ωB97M(2)": 299.3, "CCSD(T)": 311.2}, {"member": "ZnH(tBu) (X = tBu, tert-butyl)", "note": "Bonds like this one missed the check: ωB97M-V puts the first bonds of ZnEt2, CdMe2 and HgMe2 15 to 26% over their measured values, and CCSD(T) is high too.", "ωB97M-V": 248.0, "PBE0-D3(BJ)": 229.7, "r²SCAN-D4": 221.9, "ωB97M(2)": 259.0, "CCSD(T)": 272.7}, {"member": "ZnH(CF3) (X = CF3, trifluoromethyl)", "note": "Bonds like this one missed the check: ωB97M-V puts the first bonds of ZnEt2, CdMe2 and HgMe2 15 to 26% over their measured values, and CCSD(T) is high too.", "ωB97M-V": 313.6, "PBE0-D3(BJ)": 287.3, "r²SCAN-D4": 284.0, "ωB97M(2)": 312.1, "CCSD(T)": 319.8}, {"member": "ZnH(vinyl) (X = vinyl, vinyl)", "ωB97M-V": 339.6, "PBE0-D3(BJ)": 324.4, "r²SCAN-D4": 315.2, "ωB97M(2)": 345.6, "CCSD(T)": 352.5}, {"member": "ZnHPh (X = Ph)", "ωB97M-V": 346.9, "PBE0-D3(BJ)": 330.2, "r²SCAN-D4": 319.7, "ωB97M(2)": 354.3, "CCSD(T)": 362.5}, {"member": "ZnH(SiH3) (X = SiH3, silyl)", "note": "It's within the check.", "ωB97M-V": 292.9, "PBE0-D3(BJ)": 278.5, "r²SCAN-D4": 271.7, "ωB97M(2)": 291.2, "CCSD(T)": 294.5}, {"member": "ZnH(SiMe3) (X = SiMe3, trimethylsilyl)", "note": "It's within the check.", "ωB97M-V": 285.7, "PBE0-D3(BJ)": 267.4, "r²SCAN-D4": 261.2, "ωB97M(2)": 285.4, "CCSD(T)": 293.0}, {"member": "ZnHF (X = F)", "note": "It's within the check.", "ωB97M-V": 535.4, "PBE0-D3(BJ)": 518.4, "r²SCAN-D4": 532.2, "ωB97M(2)": 536.2, "CCSD(T)": 544.0}, {"member": "ZnHCl (X = Cl)", "note": "It's within the check.", "ωB97M-V": 456.2, "PBE0-D3(BJ)": 446.9, "r²SCAN-D4": 452.1, "ωB97M(2)": 454.2, "CCSD(T)": 457.1}, {"member": "ZnHBr (X = Br)", "note": "It's within the check.", "ωB97M-V": 391.9, "PBE0-D3(BJ)": 392.4, "r²SCAN-D4": 397.1, "ωB97M(2)": 402.2, "CCSD(T)": 406.0}, {"member": "ZnHI (X = I)", "note": "It's within the check.", "ωB97M-V": 324.6, "PBE0-D3(BJ)": 328.3, "r²SCAN-D4": 328.1, "ωB97M(2)": 337.4, "CCSD(T)": 339.4}, {"member": "ZnH(NH2) (X = NH2, amido)", "ωB97M-V": 358.1, "PBE0-D3(BJ)": 342.9, "r²SCAN-D4": 340.3, "ωB97M(2)": 364.3, "CCSD(T)": 368.4}, {"member": "ZnH(NHtBu) (X = NHtBu, tert-butylamido)", "ωB97M-V": 329.5, "PBE0-D3(BJ)": 313.3, "r²SCAN-D4": 311.0, "ωB97M(2)": 340.4, "CCSD(T)": 352.1}, {"member": "ZnH(NMe2) (X = NMe2, dimethylamido)", "ωB97M-V": 289.9, "PBE0-D3(BJ)": 274.8, "r²SCAN-D4": 270.5, "ωB97M(2)": 301.7, "CCSD(T)": 312.4}, {"member": "ZnH(NEtMe) (X = NEtMe, ethylmethylamido)", "note": "ωB97M-V's reaction energy is 25 kJ/mol below CCSD(T)'s 333 (both electronic), so the main value is unsure.", "ωB97M-V": 294.0, "PBE0-D3(BJ)": 279.1, "r²SCAN-D4": 276.1, "ωB97M(2)": 306.5, "CCSD(T)": 319.4}, {"member": "ZnH(NEt2) (X = NEt2, diethylamido)", "note": "ωB97M-V's reaction energy is 28 kJ/mol below CCSD(T)'s 339 (both electronic), so the main value is unsure.", "ωB97M-V": 298.3, "PBE0-D3(BJ)": 283.4, "r²SCAN-D4": 281.6, "ωB97M(2)": 311.2, "CCSD(T)": 325.9}, {"member": "ZnH(NiPr2) (X = NiPr2, diisopropylamido)", "note": "ωB97M-V's reaction energy is 29 kJ/mol below CCSD(T)'s 342 (both electronic), so the main value is unsure.", "ωB97M-V": 302.2, "PBE0-D3(BJ)": 286.8, "r²SCAN-D4": 284.1, "ωB97M(2)": 315.2, "CCSD(T)": 331.4}, {"member": "ZnH(hmds) (X = hmds, bis(trimethylsilyl)amido)", "note": "ωB97M-V's reaction energy is 30 kJ/mol below CCSD(T)'s 435 (both electronic), so the main value is unsure.", "ωB97M-V": 394.4, "PBE0-D3(BJ)": 378.1, "r²SCAN-D4": 374.6, "ωB97M(2)": 407.6, "CCSD(T)": 424.0}, {"member": "ZnH(OH) (X = OH, hydroxo)", "ωB97M-V": 427.1, "PBE0-D3(BJ)": 411.4, "r²SCAN-D4": 417.8, "ωB97M(2)": 434.3, "CCSD(T)": 440.1}, {"member": "ZnH(OMe) (X = OMe, methoxo)", "ωB97M-V": 356.6, "PBE0-D3(BJ)": 338.8, "r²SCAN-D4": 341.2, "ωB97M(2)": 367.7, "CCSD(T)": 380.2}, {"member": "ZnH(OEt) (X = OEt, ethoxo)", "note": "ωB97M-V's reaction energy is 27 kJ/mol below CCSD(T)'s 404 (both electronic), so the main value is unsure.", "ωB97M-V": 359.7, "PBE0-D3(BJ)": 341.9, "r²SCAN-D4": 345.3, "ωB97M(2)": 371.9, "CCSD(T)": 386.8}, {"member": "ZnH(OiPr) (X = OiPr, isopropoxo)", "note": "ωB97M-V's reaction energy is 27 kJ/mol below CCSD(T)'s 409 (both electronic), so the main value is unsure.", "ωB97M-V": 369.8, "PBE0-D3(BJ)": 352.1, "r²SCAN-D4": 355.2, "ωB97M(2)": 381.4, "CCSD(T)": 396.4}, {"member": "ZnH(OtBu) (X = OtBu, tert-butoxo)", "note": "ωB97M-V's reaction energy is 29 kJ/mol below CCSD(T)'s 412 (both electronic), so the main value is unsure.", "ωB97M-V": 371.3, "PBE0-D3(BJ)": 353.0, "r²SCAN-D4": 356.3, "ωB97M(2)": 383.6, "CCSD(T)": 399.8}, {"member": "ZnH(OSiMe3) (X = OSiMe3, trimethylsiloxo)", "note": "ωB97M-V's reaction energy is 28 kJ/mol below CCSD(T)'s 486 (both electronic), so the main value is unsure.", "ωB97M-V": 445.9, "PBE0-D3(BJ)": 427.1, "r²SCAN-D4": 428.6, "ωB97M(2)": 458.1, "CCSD(T)": 474.0}, {"member": "ZnH(SH) (X = SH, sulfanyl)", "ωB97M-V": 362.8, "PBE0-D3(BJ)": 354.7, "r²SCAN-D4": 355.1, "ωB97M(2)": 364.3, "CCSD(T)": 367.3}, {"member": "ZnH(SMe) (X = SMe, methanethiolato)", "ωB97M-V": 327.5, "PBE0-D3(BJ)": 318.5, "r²SCAN-D4": 318.5, "ωB97M(2)": 331.0, "CCSD(T)": 336.9}], "agreement": {"margin": 4.0, "all methods": {"on_each_member's_sign": {"agree": 31, "disagree": 0}, "on_each_pair's_order": {"agree": 421, "disagree": 16, "too_close_to_tell": 28}}, "PBE0-D3(BJ) against ωB97M-V": {"on_each_member's_sign": {"agree": 31, "disagree": 0}, "on_each_pair's_order": {"agree": 436, "disagree": 2, "too_close_to_tell": 27}, "mean_difference": -14.6, "mean_absolute_difference_as_percent_of_the_mean_size": 4.4, "mean_absolute_difference_in_changes_between_members_as_percent_of_their_mean_size": 7.7}, "r²SCAN-D4 against ωB97M-V": {"on_each_member's_sign": {"agree": 31, "disagree": 0}, "on_each_pair's_order": {"agree": 433, "disagree": 5, "too_close_to_tell": 27}, "mean_difference": -16.5, "mean_absolute_difference_as_percent_of_the_mean_size": 5.0, "mean_absolute_difference_in_changes_between_members_as_percent_of_their_mean_size": 14.1}, "ωB97M(2) against ωB97M-V": {"on_each_member's_sign": {"agree": 31, "disagree": 0}, "on_each_pair's_order": {"agree": 434, "disagree": 1, "too_close_to_tell": 30}, "mean_difference": 7.36, "mean_absolute_difference_as_percent_of_the_mean_size": 2.3, "mean_absolute_difference_in_changes_between_members_as_percent_of_their_mean_size": 8.5}, "CCSD(T) against ωB97M-V": {"on_each_member's_sign": {"agree": 31, "disagree": 0}, "on_each_pair's_order": {"agree": 430, "disagree": 6, "too_close_to_tell": 29}, "mean_difference": 17.0, "mean_absolute_difference_as_percent_of_the_mean_size": 5.0, "mean_absolute_difference_in_changes_between_members_as_percent_of_their_mean_size": 15.2}}}, {"quantity": "the length of the bond that breaks, in Å", "methods_and_checks": ["Relaxed in PBE0-D3(BJ), in the DFT code. On 33 measured gas-phase bond lengths, PBE0-D3(BJ) is off by a mean of 0.009 Å (0.5%), and passes the marks that were set beforehand."], "members": [{"member": "ZnH2 (X = H)", "PBE0-D3(BJ)": 1.527}, {"member": "ZnHMe (X = Me)", "PBE0-D3(BJ)": 1.926}, {"member": "ZnHEt (X = Et)", "PBE0-D3(BJ)": 1.939}, {"member": "ZnH(nPr) (X = nPr, propyl)", "PBE0-D3(BJ)": 1.942}, {"member": "ZnH(iPr) (X = iPr, isopropyl)", "PBE0-D3(BJ)": 1.952}, {"member": "ZnH(iBu) (X = iBu, isobutyl)", "PBE0-D3(BJ)": 1.944}, {"member": "ZnH(tBu) (X = tBu, tert-butyl)", "PBE0-D3(BJ)": 1.963}, {"member": "ZnH(CF3) (X = CF3, trifluoromethyl)", "PBE0-D3(BJ)": 1.983}, {"member": "ZnH(vinyl) (X = vinyl, vinyl)", "PBE0-D3(BJ)": 1.914}, {"member": "ZnHPh (X = Ph)", "PBE0-D3(BJ)": 1.92}, {"member": "ZnH(SiH3) (X = SiH3, silyl)", "PBE0-D3(BJ)": 2.358}, {"member": "ZnH(SiMe3) (X = SiMe3, trimethylsilyl)", "PBE0-D3(BJ)": 2.376}, {"member": "ZnHF (X = F)", "PBE0-D3(BJ)": 1.737}, {"member": "ZnHCl (X = Cl)", "PBE0-D3(BJ)": 2.084}, {"member": "ZnHBr (X = Br)", "PBE0-D3(BJ)": 2.218}, {"member": "ZnHI (X = I)", "PBE0-D3(BJ)": 2.408}, {"member": "ZnH(NH2) (X = NH2, amido)", "PBE0-D3(BJ)": 1.805}, {"member": "ZnH(NHtBu) (X = NHtBu, tert-butylamido)", "PBE0-D3(BJ)": 1.801}, {"member": "ZnH(NMe2) (X = NMe2, dimethylamido)", "PBE0-D3(BJ)": 1.802}, {"member": "ZnH(NEtMe) (X = NEtMe, ethylmethylamido)", "PBE0-D3(BJ)": 1.807}, {"member": "ZnH(NEt2) (X = NEt2, diethylamido)", "PBE0-D3(BJ)": 1.813}, {"member": "ZnH(NiPr2) (X = NiPr2, diisopropylamido)", "PBE0-D3(BJ)": 1.816}, {"member": "ZnH(hmds) (X = hmds, bis(trimethylsilyl)amido)", "PBE0-D3(BJ)": 1.823}, {"member": "ZnH(OH) (X = OH, hydroxo)", "PBE0-D3(BJ)": 1.765}, {"member": "ZnH(OMe) (X = OMe, methoxo)", "PBE0-D3(BJ)": 1.759}, {"member": "ZnH(OEt) (X = OEt, ethoxo)", "PBE0-D3(BJ)": 1.762}, {"member": "ZnH(OiPr) (X = OiPr, isopropoxo)", "PBE0-D3(BJ)": 1.765}, {"member": "ZnH(OtBu) (X = OtBu, tert-butoxo)", "PBE0-D3(BJ)": 1.764}, {"member": "ZnH(OSiMe3) (X = OSiMe3, trimethylsiloxo)", "PBE0-D3(BJ)": 1.748}, {"member": "ZnH(SH) (X = SH, sulfanyl)", "PBE0-D3(BJ)": 2.155}, {"member": "ZnH(SMe) (X = SMe, methanethiolato)", "PBE0-D3(BJ)": 2.151}]}]}